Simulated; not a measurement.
{"formula": "CsNaThBr6", "space_group": "P-31c", "property": "effective masses", "method": {"name": "r²SCAN+rVV10 without spin–orbit coupling or phonons, as the bare bands' conductivity masses, averaged over each edge's carriers at 300 K", "program": "The DFT code and BoltzTraP2 26.3.1"}, "notes": ["A carrier's mass is the harmonic mean over directions.", "The distance to the next band is the least at one k-point, among the states within 0.1 eV of the edge.", "A density-of-states mass gives the effective density of states at 300 K, and can lie under the conductivity mass where a band isn't parabolic.", "Values are capped at 50 mₑ. A heavier mass is only rough, and the interpolation's noise can make it far too light.", "In reality an actinide's 5f bands are much changed by spin–orbit coupling and by correlation, which are left out, so the figures for any edge that is made of them are only a rough guide.", "Coordinates of k are in the reciprocal axes of the conventional cell.", "The remaining notes are on the crystal's structure and ground state.", "The gap of a halide in r²SCAN+rVV10 is typically 25 to 35% too narrow, by our tests.", "With spin–orbit coupling a gap in r²SCAN+rVV10 is usually too narrow, so it needn't be nearer the real one than the gap without."], "caution": "Some of these results are doubtful; see the notes after them.", "structure": {"cell": {"a": 7.54, "c": 15.136}, "sites": [["Cs", "2b", 0, 0, 0], ["Na", "2c", "1/3", "2/3", 0.25], ["Th", "2d", "2/3", "1/3", 0.25], ["Br", "12i", 0.0089, 0.3834, 0.6397]], "relaxed_in": "r²SCAN+rVV10", "starting_structure": "a calculated one from the Alexandria database"}, "values": {"electron_mass_mₑ": "over 50", "electron_masses_by_direction_mₑ": {"in the ab plane": "over 50", "along c": "over 50"}, "electron_density_of_states_mass_mₑ": 33, "effective_density_of_conduction_states_at_300_K_per_cm3": 4.8e+21, "conduction_bottom_at": "M", "distance_to_the_next_conduction_band_eV": 0.0, "hole_mass_mₑ": 13, "hole_masses_by_direction_mₑ": {"in the ab plane": 13, "along c": 12}, "hole_density_of_states_mass_mₑ": 16, "effective_density_of_valence_states_at_300_K_per_cm3": 1.6e+21, "valence_top_at": "near k = (0.18, 0.15, 0.41)", "distance_to_the_next_valence_band_eV": 0.0}, "ground_state": {"method": "r²SCAN+rVV10", "program": "dft", "energy_above_hull_meV_per_atom": 52, "magnetic_order": "none"}, "notes_on_the_results": {"notes": ["The conduction band comes within 0.02 eV of its bottom at a point near k = (0.18, 0.15, 0.41) too.", "Electrons, whose edge lies at M: 850 mₑ in the ab plane and 1000 along c, with a harmonic mean of 900. Their band comes within 0.02 eV of that edge at a point near k = (0.18, 0.15, 0.41), where the gap counts as direct. Their density-of-states mass, with all bands and valleys, is 33.1 mₑ. Two bands meet at the edge, to within 5 meV.", "HSE06 puts the conduction bottom near k = (0.67, −0.33, 0.33), so the electrons' masses may differ from these.", "With spin–orbit coupling the conduction bottom is at Γ, so the electrons' masses may differ from these.", "With spin–orbit coupling the valence top is at Γ, so the holes' masses may differ from these."], "on_the_method": {"known_error": "We have no test on bands as narrow as its electrons' and holes', whose masses depend strongly on the functional, and whose real carriers often hop as small polarons."}}, "run_times": {"this_property": ["r²SCAN+rVV10 single point with band energies, 5 runs (18 atoms, 18 k-points): from 9 s (bands at 12 k-points) to 98 s (bands at 320 k-points) on 16 vCPUs (Intel Xeon), summing to 3.4 min.", "r²SCAN+rVV10 single point with band energies (18 atoms, 18 k-points, bands at 2 k-points): 20 s on 4 vCPUs (Intel Xeon).", "BoltzTraP2, band interpolation and Boltzmann transport (18 atoms, 30 bands, 184 irreducible k-points): 8 s on 4 vCPUs (Intel Xeon).", "Together these used 57 vCPU-minutes."]}}